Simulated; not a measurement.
{"formula": "CsCmPo2", "space_group": "R-3m", "property": "Bader charges", "method": {"name": "r²SCAN+rVV10, with Bader's analysis of the density", "program": "our DFT code", "known_error": "In our tests on over 100 crystals, our DFT code's and VASP's mean charges of an element differed by 0.01 e in the median, and by about 0.3 e at most, in perchlorates, where our DFT code's match a calculation with all the electrons."}, "notes": ["A Bader charge is not an oxidation state: in a salt it's usually smaller, and in an alloy it also counts how the atoms share the space.", "Our own script averages the atoms' charges, and gives any maximum of the density on a bond between two like atoms of a non-metal or metalloid to those atoms.", "The values leave out spin–orbit coupling.", "The remaining notes are on the crystal's structure and ground state.", "Nearly all the compounds of Cm and Po from which the hull is built are copies of like elements' compounds, so a missing competing phase is likelier than usual.", "The ground state's two gaps alone don't show whether spin–orbit coupling has inverted the bands.", "Without spin–orbit coupling, the gap in r²SCAN+rVV10 of a compound of Pb, Bi or Po can be far wider than the real one, as it is in PbTe and Bi₂Te₃.", "With spin–orbit coupling a gap in r²SCAN+rVV10 is usually too narrow, unless the bands are inverted, so it needn't be nearer the real one than the gap without.", "r²SCAN+rVV10 can choose the wrong magnetic order, or give one to a crystal that really has none."], "structure": {"cell": {"a": 4.678, "c": 27.12}, "sites": [["Cs", "3a", 0, 0, 0], ["Cm", "3b", 0, 0, 0.5], ["Po", "6c", 0, 0, 0.2323]], "relaxed_in": "r²SCAN+rVV10", "starting_structure": "a guess, made by putting other elements into another crystal's structure, with its cell estimated from like compounds, by learned potentials and a fit to DFT's volumes"}, "values": {"mean_charges_e": {"Cs": 0.74, "Cm": 1.59, "Po": -1.16}, "mean_basin_volumes_Å3": {"Cs": 41.3, "Cm": 23.7, "Po": 53.1}}, "ground_state": {"method": "r²SCAN+rVV10", "program": "our DFT code", "energy_above_hull_meV_per_atom": 0, "magnetic_order": "antiferromagnetic"}, "run_times": {"this_property": ["Our DFT code, r²SCAN+rVV10 single point with Bader charges (8 atoms, 128 k-points, spin-polarised): 50 s on 16 vCPUs (Intel Xeon)."]}}